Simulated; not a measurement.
{"formula": "Ba3ZnNb2O9", "space_group": "P-3m1", "property": "dielectric response", "method": {"name": "r²SCAN perturbation theory, at 0 K", "program": "dft", "known_error": "In our tests against measurements, in r²SCAN, electronic permittivities under 5, in transition metals' compounds, were typically 10% off (4 crystals), and static ones over 40 were from 6 to 130% too high, the largest worst (8, mostly measured at room temperature)."}, "notes": ["The indices and the reflectance, at normal incidence, hold well below the gap and above the vibrations, and the polarisability is by Clausius and Mossotti's relation. A single permittivity is a mean over directions, and the single index and the reflectance follow from the mean electronic permittivity. The principal indices are listed lowest first, and the birefringence is their spread.", "Tensors have x along a and y in the plane of a and b, and a Born tensor is that of the atom at its site's listed position, with a row for each direction of the field. An element's sites are numbered in the structure's order.", "The listed frequencies are harmonic, at Γ and transverse, with each degenerate set given once. Stability away from Γ wasn't calculated.", "The remaining notes are on the crystal's structure and ground state.", "In a wide-gap oxide of Ti, V, Nb, Ta, Mo or W, the gap in r²SCAN is typically 0 to 15% below the measured edge of absorption, by our tests."], "caution": "Some of these results are doubtful; see the notes after them.", "values": {"static_permittivity": 52.1, "electronic_permittivity": 4.72, "ionic_permittivity": 47.4, "refractive_index": 2.17, "principal_refractive_indices": [2.157, 2.182, 2.182], "birefringence": 0.025, "reflectance_below_the_gap": 0.137, "electronic_polarisability_Å3_per_formula_unit": 27.3, "static_permittivity_tensor": [[60.1, 0, 0], [0, 60.1, 0], [0, 0, 36.2]], "electronic_permittivity_tensor": [[4.76, 0, 0], [0, 4.76, 0], [0, 0, 4.65]], "born_charges_e": [{"site": "Ba1", "mean": 2.74, "tensor": [[3.02, 0, 0], [0, 3.02, 0], [0, 0, 2.17]]}, {"site": "Ba2", "mean": 2.79, "tensor": [[2.65, 0, 0], [0, 2.65, 0], [0, 0, 3.06]]}, {"site": "Zn", "mean": 3.14, "tensor": [[3.09, 0, 0], [0, 3.09, 0], [0, 0, 3.24]]}, {"site": "Nb", "mean": 6.83, "tensor": [[7.01, 0, 0], [0, 7.01, 0], [0, 0, 6.48]]}, {"site": "O1", "mean": -3.04, "tensor": [[-1.9, 0, 0], [0, -4.29, -1.78], [0, -1.49, -2.93]]}, {"site": "O2", "mean": -2.67, "tensor": [[-3.05, 0.61, -0.78], [0.61, -2.34, 0.45], [-0.83, 0.48, -2.62]]}], "infrared_active_frequencies_cm-1": [96, 109, 133, 135, 137, 157, 175, 210, 255, 297, 400, 422, 484, 543, 594, 785], "permittivity_that_each_adds": [0.36, 0.6, 26.1, 1.87, 1.0, 5.98, 4.19, 3.18, 0.94, 1.8, 0.0, 0.01, 0.31, 0.49, 0.54, 0.0], "other_optical_frequencies_cm-1": [99, 102, 157, 166, 171, 252, 267, 288, 374, 427, 526, 785], "highest_polar_longitudinal_frequency_cm-1": 787}, "measured": ["Measured: highest zone-centre phonon 783.7 cm⁻¹ (powder, 295 K, Raman).", "Measured on Ba(Zn0.3333Nb0.6667)O3 (alloy): static permittivity 41 (ceramic, microwave frequency).", "Measured on Ba3ZnNb2O9 (complex perovskite): static permittivity 41.1 (at microwave frequency).", "Measured on Ba3ZnNb2O9 (perovskite): static permittivity 40 (ceramic, microwave frequency)."], "structure": {"cell": {"a": 5.789, "c": 7.11}, "sites": [["Ba", "1a", 0, 0, 0], ["Ba", "2d", "1/3", "2/3", 0.3352], ["Zn", "1b", 0, 0, 0.5], ["Nb", "2d", "1/3", "2/3", 0.8227], ["O", "3e", 0.5, 0, 0], ["O", "6i", 0.1722, 0.8278, 0.6757]], "relaxed_in": "r²SCAN", "starting_structure": "a calculated one from the Materials Project"}, "ground_state": {"method": "r²SCAN", "program": "dft", "energy_above_hull_meV_per_atom": 0, "magnetic_order": "none"}, "notes_on_the_results": {"notes": ["The k-mesh may be coarse for the vibrations. It wasn't refined further, since a small error in their forces would change the static permittivity by under 4%.", "Of the 47.4 that the ions add to the mean permittivity, 26.1 comes from the vibration at 133 cm⁻¹ (kinetic energy 67% O and 25% Ba), 5.98 from that at 157 cm⁻¹ (69% Zn and 28% O) and 4.19 from that at 175 cm⁻¹ (88% O). The lowest vibration that adds 0.1 or more is at 96 cm⁻¹ (92% Ba), and adds 0.36. The polar vibrations' mean frequency, weighted by what each adds and taken over inverse squares, is 146 cm⁻¹.", "The lowest optical vibration's kinetic energy is 92% Ba, and the highest one's 100% O.", "The structure's symmetry forbids piezoelectricity."]}, "run_times": {"this_property": ["r²SCAN DFPT Γ-point phonons, permittivity and Born charges with their ground state (15 atoms, 4×4×4 k-mesh, 4×4×4 k-mesh for the density and further k-points of its own for the field's response): 24 s on 16 vCPUs (AMD EPYC)."]}}